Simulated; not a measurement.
{"formula": "Cu2Ru3O8", "space_group": "C2/m", "property": "surface energy and work function", "of": {"face": "(3 1 0)", "termination": "O, with RuO at 0.86 Å beneath it as cut"}, "method": {"name": "r²SCAN on a slab", "program": "dft", "known_error": "In our r²SCAN tests on four faces of Fe and Ni, work functions were 0.25 to 1.0 eV too low, and Fe's mean surface energy matched measurement; other magnets' are untested."}, "notes": ["The slab was started in the crystal's magnetic order, and no other was tried at the face.", "The surface stress is rough: in our test on one face of a metal, it went from 0.8 to 1.9 N/m with the mesh and the thickness.", "The moments are sizes, for each element's outermost atoms, however deep those lie. Each is within a sphere whose radius is about 0.4 of its atom's shortest bond, so a change in that bond at the face changes the value by that alone.", "The cut isn't flat, but goes round some atoms.", "The cut breaks 11.7 Cu–O (1.96 to 2.07 Å), 3.9 Ru–O (1.91 Å) and 2.0 Ru–Ru (2.44 Å) bonds per nm², for the two new faces together.", "The slab is bare and stoichiometric. A learned potential (PET-OMat) chose its cut and starting positions, from which r²SCAN relaxed it. A reconstruction may have been missed, and no other thickness was tried.", "The remaining notes are on the crystal's structure and ground state.", "r²SCAN binds monovalent Cu in oxides too weakly against divalent Cu and the metal, by about 0.1 eV for each Cu atom in our test against measurement. So it makes Cu₂O unstable against CuO and Cu, though the real one is stable.", "Without a U, r²SCAN can turn an insulating oxide or halide with moments into a metal.", "r²SCAN can give a metal moments that are too large, or that the real one lacks, and can choose the wrong order."], "caution": "Some of these results are doubtful; see the notes after them.", "structure": {"cell": {"a": 9.773, "b": 5.572, "c": 5.264, "beta": 101}, "sites": [["Cu", "4i", 0.2814, 0, 0.9325], ["Ru", "2a", 0, 0, 0], ["Ru", "4h", 0, 0.2812, 0.5], ["O", "4i", 0.0968, 0, 0.3697], ["O", "4i", 0.3734, 0, 0.6202], ["O", "8j", 0.1186, 0.2421, 0.857]], "relaxed_in": "r²SCAN", "starting_structure": "a calculated one from the Open Quantum Materials Database", "slab": {"atoms": 104, "thickness_A": 11.0, "surface_cell": {"a": 10.53, "b": 10.55, "gamma": 113.1}}}, "values": {"surface_energy_J_per_m2": 0.92, "work_function_eV": 5.63, "tensile_surface_stress_averaged_over_directions_N_per_m": 0.2, "outer_atoms_move_out_from_slab_middle_A": {"O": -0.14}, "moment_within_spheres_of_topmost_atoms_μB": {"Ru": 0.33, "Cu": 0.04}, "their_moment_within_spheres_in_the_crystal_μB": {"Ru": 0.41, "Cu": 0.48}}, "ground_state": {"method": "r²SCAN", "program": "dft", "energy_above_hull_meV_per_atom": 109, "magnetic_order": "antiferromagnetic"}, "notes_on_the_results": {"notes": ["Those differ slightly, which adds to the error of any difference between the runs, and can by itself fail a check.", "The slab has a gap of 0.10 eV, at whose middle the Fermi level is taken.", "The remaining notes are on the crystal's structure and ground state.", "In its magnetic order, a distortion strains the crystal by up to 1.4% and shifts atoms by up to 0.04 Å, which is averaged out in the structure that is given.", "The ground state leaves out spin–orbit coupling, which is strong on Ru, and can change or remove the moments, and with them the order and any gap."]}, "run_times": {"this_property": ["The learned potential PET-OMat, first guess at the structure, which DFT may not use (26 atoms): 8 s on 4 vCPUs (AMD EPYC).", "The learned potential PET-OMat, screening and relaxations of candidate slabs, 5 runs: from 16 s (at most 96 atoms) to 5.0 min (at most 135 atoms, 5 faces) on 16 vCPUs, summing to 14 min.", "r²SCAN relaxation in a fixed cell, 2 runs (spin-polarised, cell with vacuum, 8 steps): 7.1 min (78 atoms, 28 k-points) and 8.8 min (104 atoms, 16 k-points) on 16 vCPUs (AMD EPYC).", "r²SCAN single point, 6 runs (spin-polarised): from 97 s (26 atoms, 864 k-points) to 10 min (78 atoms, 40 k-points, cell with vacuum) on 16 vCPUs (AMD EPYC), summing to 33 min.", "r²SCAN single point with band energies, 3 runs (spin-polarised, cell with vacuum): from 8.4 min (78 atoms, 60 k-points, bands at 22 k-points) to 10 min (78 atoms, 40 k-points, bands at 17 k-points) on 16 vCPUs (AMD EPYC), summing to 29 min.", "r²SCAN relaxation in a fixed cell (78 atoms, 24 k-points, spin-polarised, cell with vacuum, 12 steps): 3.3 h on 16 vCPUs (AMD EPYC).", "Together these used 78 vCPU-hours.", "These runs were for 3 cuts of its faces together."]}}